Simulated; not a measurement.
{"formula": "In2NbCl6", "space_group": "P2_1/c", "property": "relaxed structure and formation energy", "method": {"name": "r²SCAN+rVV10", "program": "dft"}, "notes": ["The hull is built from a list of measured and predicted phases of these elements, in the same method. Most of those were relaxed by a learned potential and then loosely by DFT, which in a few left the potential's cell as it was.", "In our tests the cohesive energies of 22 transition metals missed by 0.4 eV per atom on average, and a compound carries its elements' errors in proportion.", "A label such as Cl1 counts that element's sites, in the structure's order.", "The formation energy is relative to fcc In, bcc Nb and Cl₂ molecules.", "Our list of phases has no other structure of this formula, so none was compared.", "Its gap is called direct or indirect in the zone of the magnetic cell, which is twice as large as the crystal's primitive cell and folds its bands.", "Without a U, the gap in r²SCAN+rVV10 of a compound with moments on an open d shell can be several times too narrow.", "r²SCAN+rVV10 can choose the wrong magnetic order, or give one to a crystal that really has none."], "caution": "Some of these results are doubtful; see the notes after them.", "values": {"formation_energy_eV_per_atom": -1.365, "energy_above_hull_meV_per_atom": 47, "cohesive_energy_eV_per_atom": 3.58, "band_gap_eV": 0.43, "gap_is_direct": false, "least_direct_gap_eV": 0.53, "density_g_per_cm3": 3.72, "volume_Å3_per_atom": 26.55, "magnetic_order": "antiferromagnetic", "kind_of_order_is_decided_in_this_method": false, "net_moment_μB_per_formula_unit": 0.0, "dimensions_of_bonding": 3, "is_polar": false, "nearest_neighbours_Å": {"Nb–Cl": 2.38, "In–Cl": 3.13}, "neighbours": {"In": "10 Cl at 3.13 to 3.74 Å [1 more Cl at 3.89 Å]", "Nb": "6 Cl (2 at 2.38, 2 at 2.43 and 2 at 2.45 Å) [NbCl₆ octahedron]", "Cl1": "1 Nb at 2.45 Å and 4 In at 3.21 to 3.60 Å", "Cl2": "1 Nb at 2.38 Å and 3 In (2 at 3.38 and 1 at 3.60 Å)", "Cl3": "1 Nb at 2.43 Å and 3 In (1 at 3.13, 1 at 3.17 and 1 at 3.74 Å)"}, "lowest_mixture_of_other_formulas": [{"formula": "Nb3Cl8", "space_group": "P-3m1", "share_of_atoms": 0.407, "formation_energy_eV_per_atom": -1.655, "structure_is_from": "the Materials Project"}, {"formula": "In7Cl9", "space_group": "Pa-3", "share_of_atoms": 0.395, "formation_energy_eV_per_atom": -1.137, "structure_is_from": "the Materials Project"}, {"formula": "InCl3", "space_group": "C2/m", "share_of_atoms": 0.198, "formation_energy_eV_per_atom": -1.461, "structure_is_by_analogy": true}], "energy_above_that_mixture_meV_per_atom": 47}, "structure": {"cell": {"a": 6.82, "b": 6.76, "c": 12.312, "beta": 122.67}, "sites": [["In", "4e", 0.2649, 0.0306, 0.7637], ["Nb", "2a", 0, 0, 0], ["Cl", "4e", 0.2079, -0.0023, 0.2358], ["Cl", "4e", 0.2075, 0.712, 0.0083], ["Cl", "4e", 0.3047, 0.2028, 0.0104]], "relaxed_in": "r²SCAN+rVV10", "before_relaxation": {"source": "a calculated one from the Alexandria database", "space_group": "P2_1/c", "cell": {"a": 7.118, "b": 8.06, "c": 11.912, "beta": 124.11}, "sites": [["In", "4e", 0.281, 0.0937, 0.761], ["Nb", "2a", 0, 0, 0], ["Cl", "4e", 0.1445, 0.0308, 0.2392], ["Cl", "4e", 0.2171, 0.746, 0.0508], ["Cl", "4e", 0.3239, 0.1609, 0.0374]]}}, "notes_on_the_results": {"notes": ["DFT reaches this structure both by itself and after a learned potential has taken the relaxation's first steps. No distortion of lower symmetry was looked for, except any that an order of spins or orbitals brings, so the crystal may be unstable against one.", "The crystal's relaxation moved far from the starting structure.", "Through its 10 Cl, In shares faces with 2 In and 2 Nb, edges with 4 In and 2 Nb, and corners with 8 In. Through its 6 Cl, Nb shares faces with 4 In, and edges with 4 In.", "The magnetic order is undecided, since the lowest states are too close to rank with confidence.", "The gap depends on the order: in r²SCAN+rVV10 and on the same k-points, another state, with a net moment of 1.0 μB per formula unit, has a gap that is 0.23 eV narrower."], "on_the_method": {"known_error": "On compounds with a large volume per atom in our tests, it missed measured formation enthalpies by 0.06 eV per atom and volumes by 1.7% on average. Its competing phases and elements may have used any of our builds. Put on one zero, their energies agreed within 0.13 meV per atom in nine of ten, but about one magnetic run in fifty ended in another state."}}, "run_times": {"relaxation_and_ground_state": ["The learned potential PET-MAD, first guess at the structure, which DFT may not use (18 atoms): 17 s on 4 vCPUs (AMD EPYC).", "r²SCAN+rVV10 single point, 22 runs (spin-polarised): from 8 s (18 atoms, 48 k-points, light settings) to 81 s (36 atoms, 24 k-points, light settings) on 16 vCPUs (Intel Xeon), summing to 11 min.", "r²SCAN+rVV10 single point (18 atoms, 36 k-points, light settings): 16 s on 4 vCPUs (Intel Xeon).", "r²SCAN+rVV10 relaxation, 7 runs (spin-polarised): from 18 s (18 atoms, 36 k-points, 2 steps) to 71 s (36 atoms, 48 k-points, 2 steps) on 16 vCPUs (Intel Xeon), summing to 4.9 min.", "r²SCAN+rVV10 single point with band energies, 3 runs (36 atoms, 48 k-points, spin-polarised): from 65 s (bands at 20 k-points) to 1.8 min (bands at 72 k-points) on 16 vCPUs (Intel Xeon), summing to 4.0 min.", "Together these used 5.3 vCPU-hours."]}}